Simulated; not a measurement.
{"formula": "LiCuUS3", "space_group": "Cmcm", "property": "effective masses", "method": {"name": "r²SCAN without spin–orbit coupling or phonons, as the bare bands' conductivity masses, averaged over each edge's carriers at 300 K", "program": "The DFT code and BoltzTraP2 26.3.1", "known_error": "We have no test on magnets or on bands as narrow as its holes', whose masses depend strongly on the functional, and whose real carriers often hop as small polarons."}, "notes": ["A carrier's mass is the harmonic mean over directions.", "The distance to the next band is the least at one k-point, among the states within 0.1 eV of the edge.", "A density-of-states mass is that of one band with both spins which would hold as many carriers.", "The moments are held in their order, which a real crystal may have lost at 300 K. Another order, even of nearly the same energy, can halve or double a heavy mass.", "In reality an actinide's 5f bands are much changed by spin–orbit coupling and by correlation, which are left out, so the figures for any edge that is made of them are only a rough guide.", "Coordinates of k are in the reciprocal axes of the conventional cell.", "The remaining notes are on the crystal's structure and ground state.", "A partly filled 5f shell has several states in r²SCAN, and a calculation can end in one that is up to 0.1 eV per atom above the lowest, with another gap and another ranking of the magnetic orders.", "The ground state's moments on uranium are the spins alone, without the orbital moments that spin–orbit coupling brings. The real moments on uranium, and their order, may be quite different, or they may vanish.", "r²SCAN puts the filled 5f levels of uranium too high and the empty ones too low, so the real gap may be much wider than r²SCAN's.", "With spin–orbit coupling a gap in r²SCAN is usually too narrow, so it needn't be nearer the real one than the gap without.", "r²SCAN can choose the wrong magnetic order, or give one to a crystal that really has none."], "caution": "Some of these results are doubtful; see the notes after them.", "values": {"electron_mass_mₑ": 2.4, "electron_masses_by_direction_mₑ": {"along c": 1.3, "along a": 2.7, "along b": 6.9}, "electron_density_of_states_mass_mₑ": 2.5, "effective_density_of_conduction_states_at_300_K_per_cm3": 1e+20, "conduction_bottom_at": "near k = (0.36, 1, 0)", "distance_to_the_next_conduction_band_of_its_spin_eV": 0.28, "distance_to_the_conduction_bottom_of_the_other_spin_eV": 1.01, "hole_mass_mₑ": 6.9, "hole_masses_by_direction_mₑ": {"along c": 4.1, "along a": 6.8, "along b": 23}, "hole_density_of_states_mass_mₑ": 6.8, "effective_density_of_valence_states_at_300_K_per_cm3": 4.4e+20, "valence_top_at": "near k = (0.13, 0, 0)", "distance_to_the_next_valence_band_of_its_spin_eV": 0.0, "distance_to_the_valence_top_of_the_other_spin_eV": 0.74}, "structure": {"cell": {"a": 3.861, "b": 12.163, "c": 10.405}, "sites": [["Li", "4c", 0, 0.2436, 0.25], ["Cu", "4c", 0, 0.524, 0.25], ["U", "4a", 0, 0, 0], ["S", "4c", 0, 0.915, 0.25], ["S", "8f", 0, 0.3596, 0.5793]], "relaxed_in": "r²SCAN", "starting_structure": "a calculated one from the Open Quantum Materials Database"}, "ground_state": {"method": "r²SCAN", "program": "dft", "energy_above_hull_meV_per_atom": 31, "magnetic_order": "ferromagnetic", "kind_of_order_is_decided_in_this_method": false}, "notes_on_the_results": {"notes": ["Spin–orbit coupling, which is left out, takes much of r²SCAN's gap, so the real masses may be far from these, and even several times lighter.", "The gap of these bands, 0.36 eV, is well under HSE06's, 2.13, so their edges may be other states than the real ones, or have other shapes.", "The remaining notes are on the crystal's structure and ground state.", "The magnetic order is undecided, since the lowest states are too close to rank with confidence.", "The gap depends on the order: in r²SCAN and on the same k-points, another state, with opposed spins and no net moment, has a gap that is 0.05 eV wider."]}, "run_times": {"this_property": ["r²SCAN single point with band energies, 6 runs (12 atoms, 180 k-points, spin-polarised): from 18 s (bands at 1 k-point) to 31 s (bands at 320 k-points) on 16 vCPUs (Intel Xeon), summing to 2.6 min.", "BoltzTraP2, band interpolation and Boltzmann transport (12 atoms, 8 bands, 536 irreducible k-points): 6 s on 4 vCPUs (Intel Xeon).", "Together these used 41 vCPU-minutes."]}}